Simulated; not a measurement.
{"film": "amorphous In–Ga–Zn oxide (In:Ga:Zn = 3:1:2)", "defect": "one added H", "method": "Plane-wave PAW DFT in VASP 6.6.1, with the potentials In_d, Ga_d_GW, Zn, O and H, at 450 eV, in a periodic amorphous cell of about 72 metal atoms, made self-consistent at the one k-point (¼, ¼, ¼). Each run begins with a rough one in PBEsol, which in a charged cell gives a BRMIX warning, as it starts from neutral atoms. Every run is a single point at a structure that r²SCAN relaxed in our DFT code, in a cell that a learned potential had quenched. A defect's structure is a minimum from a search about one site. It needn't be the lowest there, nor its charge the stable one. The cell has one defect for about 100 O, and a uniform background cancels any charge. Its O are matched to the perfect film's by the least movement, which also names any vacant site, and a distance from the defect is from the nearest of that site and its H. r²SCAN and LAK are meta-GGAs, and HSE06 is a screened hybrid. A shift is a core electron's binding energy, as XPS sees it, less its element's mean in the perfect cell. An initial-state shift has no hole, and is that of the depth of r²SCAN's 1s level, for the metals too. A shift with the hole comes from the cost in total energy of taking an electron from one atom's O 1s, In 3d, Ga 2p or Zn 2p shell and out of the cell, while the valence electrons relax, without spin, and the atoms and the other core electrons are held. That cost less the 1s level's depth is set against its mean over eight O, or two atoms of that metal, drawn at random from the perfect cell, and the difference is added to the initial-state shift. A defect's cell is aligned with the perfect one on the levels of the half of the atoms that lie furthest from the defect. The atoms described are any hydroxyl's O, the nearest metal to any H on metal and, where electrons are trapped, the nearby metal or pair of metals whose spheres gain most s electrons in r²SCAN. Beside an H, those must also match the metals that hold the electrons in our DFT code. If that leaves no O or no metal, the most changed one is added, which is that within 4 Å whose 1s level the defect moves most, up or down. In, Ga and Zn count as bonded to O within 2.65, 2.35 and 2.5 Å, and to H within 2.45, 2.2 and 2.25, and H to O within 1.3.", "film's_making": "The film is modelled by 7 cubic, periodic and stoichiometric cells of 168 atoms, with no surface and no hydrogen of their own. A learned potential cooled each from a melt, at 10 K/ps from 1,900 to 700 K, at no pressure. 1 more of this film's cells was dropped for beginning to crystallise. r²SCAN relaxed the cells to zero pressure, though a cube keeps a shear stress of about 1 GPa, and aged them: it put a vacancy (neutral, and +2) or a proton at each O, or a hydride beside each metal atom, relaxed, undid that and relaxed again, and kept any form that was over 0.04 eV lower with no O–O or metal–metal bond. A wider search can still find lower ones. A sputtered or ALD film isn't made so, and its structure may differ.", "known_errors": "An initial-state shift can have the wrong sign beside a defect: in our first 450 or so defects, r²SCAN's hole added 0.4 to 1.0 eV at a hydroxyl, and took 0.3 to 1.0 eV from a metal with trapped electrons, 0.2 ± 0.1 from a hydride's metal and 0.1 ± 0.2 from an O beside a vacancy. Beside a charged defect that was alone, with no free carriers, the shifts would be roughly 0.2 eV higher for each positive charge and lower for each negative one, which can be 100% of them, and that isn't added. The few drawn atoms leave the zero of the shifts with a hole unsure by about 0.04 eV, or 8% of a shift of 0.5 eV. In five defects' cells, a cutoff of 600 eV or four k-points moved r²SCAN's shifts by at most 0.01 eV, or 2% of their mean size. Between gases, such shifts were within about 5% of those of PySCF with all electrons, though each metal had only two or three gases. No larger cell was tried, and no second code has repeated a film.", "lab_check": "Against hydroxyls' measured O 1s shifts in eight crystalline hydroxides and oxyhydroxides, r²SCAN's were 14% (0.16 eV) off on average, mostly too small, which passes our bar of 25%. LAK's and HSE06's were 12% off. In amorphous InGaZnO₄, ZnGa₂O₄ and ZnAl₂O₄, seven separations of O 1s from a metal's line, less the same in that metal's own oxide, were 92% (0.23 eV) off in r²SCAN, which misses that bar, though the sources themselves scatter by 0.1 to 0.3 eV. The shifts of metal–metal bonds in GaSe and InSe had the right sign and were 33% too small, but are too few for a test. No shift at a vacancy or a hydride was checked.", "series": "XPS shifts: added H atoms in amorphous In–Ga–Zn oxide (In:Ga:Zn = 3:1:2)", "cell": {"name": "cell 7, site 147", "atoms_with_no_defect": "In36 Ga12 Zn24 O96", "side_Å": 12.89, "film's_density_g/cm³": 6.19}, "charge": "−1", "hydrogen_is": "a hydroxyl", "atoms_within_4_Å_of_the_defect_or_described_below,_by_their_numbers_in_this_cell,_xyz_in_Å": "H 168: 0.00 0.00 0.00; O 147: 0.90 -0.39 0.35; O 143: -1.32 0.42 -0.46; Ga 39: 0.79 -2.17 -0.34; Zn 66: -0.74 2.28 -0.54; In 6: 0.28 -0.79 2.50; O 83: 0.46 -1.63 -2.11; O 151: 1.25 2.35 -0.57; O 164: -0.28 -2.51 1.17; In 2: -1.75 -0.70 -2.08; Zn 53: -2.65 0.10 0.94; O 89: -1.43 0.49 2.38; In 23: 2.68 0.97 0.27; O 136: 1.07 1.17 2.92; Zn 67: 2.09 -0.57 -2.69; O 101: -1.33 3.02 1.14; Ga 44: -0.44 2.22 2.71; O 111: 3.38 -0.77 -1.23; Zn 59: 0.95 2.54 -2.58; O 74: -2.58 -2.53 -1.22; O 159: -0.94 2.90 -2.40; O 82: -3.33 -1.67 1.44; In 26: 3.47 -0.84 2.23", "about_this_form": ["In r²SCAN this form's highest filled level lies over the conduction edge or within 0.3 eV of it, so in a larger cell the band may take its electrons.", "Its H is bonded as at charge +1, and metals nearby trap the two further electrons. Except in Ga-rich films with no In, such forms nearly always lie over their site's form at +1 in HSE06, even with the Fermi level at the conduction edge."], "atoms": [{"line": "O 1s of atom 147", "is": "a hydroxyl's O", "neighbours_(and_how_many_O_each_metal_has)": "Ga at 1.92 Å (4 O), In at 2.24 Å (5 O), In at 2.27 Å (6 O); H at 1.041 Å", "from_the_defect_Å": 1.04, "in_the_perfect_film": "Ga at 1.95 Å (4 O), In at 2.08 Å (5 O), In at 2.19 Å (5 O), In at 2.27 Å (6 O)", "moved_from_there_Å": 1.04, "initial-state_shift_in_r²SCAN_eV": 0.63, "of_which_the_change_from_the_perfect_film_eV": -0.07, "shift_with_the_hole_eV": {"r²SCAN": 1.06, "LAK": 1.14, "HSE06": 1.03}}, {"line": "In 3d of atom 26", "is": "a metal with a share of the trapped electrons", "neighbours": "O at 2.15, 2.17, 2.23 and 2.23 Å; nearest metal In at 2.78 Å", "from_the_defect_Å": 4.21, "in_the_perfect_film": "O at 2.08, 2.08, 2.09, 2.19 and 2.22 Å; nearest metal In at 3.11 Å", "moved_from_there_Å": 0.38, "s_electrons_gained_in_r²SCAN": 0.14, "initial-state_shift_in_r²SCAN_eV": 0.1, "of_which_the_change_from_the_perfect_film_eV": -0.15, "shift_with_the_hole_eV": {"r²SCAN": -0.6, "LAK": -0.64, "HSE06": -0.7}}, {"line": "In 3d of atom 23", "is": "a metal with a share of the trapped electrons", "neighbours": "O at 2.15, 2.21, 2.24, 2.28 and 2.40 Å; nearest metal In at 2.78 Å", "from_the_defect_Å": 2.86, "in_the_perfect_film": "O at 2.07, 2.08, 2.13, 2.18 and 2.28 Å; nearest metal In at 3.04 Å", "moved_from_there_Å": 0.26, "s_electrons_gained_in_r²SCAN": 0.07, "initial-state_shift_in_r²SCAN_eV": 0.1, "of_which_the_change_from_the_perfect_film_eV": -0.3, "shift_with_the_hole_eV": {"r²SCAN": -0.54, "LAK": -0.58, "HSE06": -0.65}}], "other_atoms_within_4_Å": {"columns": "the atom (and its neighbours), its distance from the defect in Å, its initial-state shift in r²SCAN, and the change in that from the perfect film, in eV", "rows": ["O 143 (InZn2) 1.46 0.17 0.48", "Ga 39 (4 O) 2.34 0.27 0.22", "Zn 66 (4 O) 2.46 0.06 0.28", "In 6 (6 O) 2.63 -0.10 0.04", "O 83 (InGaZn2) 2.70 0.58 -0.01", "O 151 (In2Zn2) 2.72 -0.22 -0.17", "O 164 (In3Ga, was In2Ga) 2.79 0.14 0.17", "In 2 (6 O) 2.81 0.08 0.14", "Zn 53 (4 O) 2.82 -0.09 0.23", "O 89 (In2GaZn) 2.82 -0.04 0.14", "O 136 (InGaZn) 3.32 -0.20 0.08", "Zn 67 (4 O) 3.46 0.32 -0.10", "O 101 (GaZn3) 3.49 0.53 0.09", "Ga 44 (5 O) 3.53 0.14 0.06", "O 111 (In2Zn2) 3.68 0.06 -0.27", "Zn 59 (4 O) 3.74 0.41 0.00", "O 74 (In3Zn) 3.81 -0.06 0.02", "O 159 (GaZn2) 3.87 0.20 0.10", "O 82 (InGaZn, was InGaZn2) 4.00 0.03 -0.23"]}, "initial-state_shifts_in_r²SCAN_of_the_cell's_95_O_other_than_a_hydroxyl's": {"mean_change_from_the_perfect_film_of_the_11_within_4_Å_eV": 0.04, "greatest_eV": {"here": 0.97, "at_the_same_sites_in_the_perfect_film": 0.93}, "number_over_+0.8_eV": {"here": 1, "at_the_same_sites_in_the_perfect_film": 1}}, "rough_addition_to_the_shifts_beside_the_defect_if_it_were_alone,_with_no_background_or_free_carriers,_as_a_point_charge_in_the_film's_calculated_static_permittivity_eV": -0.19, "mean_seconds_for_one_hole_on_16_vCPUs,_with_the_last_two_starting_from_r²SCAN's_orbitals": {"the start in PBEsol": 262, "r²SCAN": 389, "LAK": 495, "HSE06": 2586}, "run_times": ["r²SCAN ground state, with core levels and field gradients, in VASP, 2 runs (168 to 169 atoms): 721 to 807 s each on 16 vCPUs (AMD EPYC).", "single points with a core hole in r²SCAN, then LAK, then HSE06, in VASP, 3 runs (169 atoms): 2,585 to 4,958 s each on 16 vCPUs (AMD EPYC, Intel Xeon).", "LAK ground state, with core levels and field gradients, in VASP (169 atoms): 1,080 s on 16 vCPUs (AMD EPYC).", "HSE06 ground state, with core levels and field gradients, in VASP (169 atoms): 2,390 s on 16 vCPUs (AMD EPYC)."]}